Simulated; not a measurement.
{"formula": "CaP2S6", "space_group": "C2/c", "property": "electronic permittivity and Born charges", "method": {"name": "HSE06 perturbation theory, with the ions held, on the structure from r²SCAN", "program": "dft", "known_error": "In our tests of HSE06 on 19 crystals without moments, the electronic permittivity was typically 2% from the measured one, and at worst 35% too low."}, "notes": ["The indices and the reflectance, at normal incidence, hold well below the gap and above the vibrations, and the polarisability is by Clausius and Mossotti's relation. A single permittivity is a mean over directions, and the single index and the reflectance follow from the mean electronic permittivity. The principal indices are listed lowest first, and the birefringence is their spread.", "Tensors have x along a and y in the plane of a and b, and a Born tensor is that of the atom at its site's listed position, with a row for each direction of the field. An element's sites are numbered in the structure's order.", "The structure's stability wasn't tested in HSE06.", "The remaining notes are on the crystal's structure and ground state.", "The gap in r²SCAN is typically 20 to 30% too narrow, by our tests."], "structure": {"cell": {"a": 12.207, "b": 12.173, "c": 5.93, "beta": 103.18}, "sites": [["Ca", "4e", 0, 0.1313, 0.25], ["P", "8f", 0.21, 0.4216, 0.2524], ["S", "8f", 0.1209, 0.0803, 0.6998], ["S", "8f", 0.134, 0.2908, 0.0971], ["S", "8f", 0.1469, 0.434, 0.5568]], "relaxed_in": "r²SCAN", "starting_structure": "a calculated one from the Alexandria database"}, "values": {"electronic_permittivity": 4.76, "refractive_index": 2.18, "principal_refractive_indices": [2.125, 2.136, 2.277], "birefringence": 0.152, "reflectance_below_the_gap": 0.138, "electronic_polarisability_Å3_per_formula_unit": 28.5, "electronic_permittivity_tensor": [[4.62, 0, -0.18], [0, 4.52, 0], [-0.18, 0, 5.13]], "born_charges_e": [{"site": "Ca", "mean": 2.83, "tensor": [[2.88, 0, 0.15], [0, 3.12, 0], [0.3, 0, 2.5]]}, {"site": "P", "mean": 2.85, "tensor": [[2.89, 0.93, 0.13], [-0.2, 2.61, 0.84], [-0.02, -0.7, 3.06]]}, {"site": "S1", "mean": -1.62, "tensor": [[-2.29, -0.17, -0.46], [0.09, -1.11, 0.08], [-0.45, 0.22, -1.46]]}, {"site": "S2", "mean": -1.47, "tensor": [[-1.27, -1.11, -0.16], [-0.81, -2.02, -0.4], [-0.07, -0.09, -1.12]]}, {"site": "S3", "mean": -1.18, "tensor": [[-0.77, 0.12, 0.41], [0.01, -1.04, -0.4], [0.39, -0.59, -1.73]]}]}, "ground_state": {"method": "r²SCAN", "program": "dft", "energy_above_hull_meV_per_atom": 90, "magnetic_order": "none"}, "run_times": {"this_property": ["HSE06 single point (18 atoms, 12 k-points): 16 s on 16 vCPUs (Intel Xeon).", "HSE06 DFPT permittivity and Born charges with their ground state (18 atoms, 12 k-points, further k-points of its own for the field's response): 90 s on 32 vCPUs (Intel Xeon).", "Together these used 52 vCPU-minutes."]}}